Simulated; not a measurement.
{"formula": "SrRuAl4", "space_group": "Pmma", "property": "relaxed structure and formation energy", "method": {"name": "r²SCAN", "program": "dft", "known_error": "On alloys and other crystals with few anions or none in our tests, it missed measured formation enthalpies by 0.05 eV per atom and volumes by 1.5% on average. Its competing phases and elements may have used any of our builds. Put on one zero, their energies agreed within 0.13 meV per atom in nine of ten, but about one magnetic run in fifty ended in another state."}, "notes": ["A learned potential took the relaxation's first steps, and DFT finished it. No distortion of lower symmetry was looked for, except any that an order of spins or orbitals brings, so the crystal may be unstable against one.", "The hull is built from a list of measured and predicted phases of these elements, in the same method. Most of those were relaxed by a learned potential and then loosely by DFT, which in a few left the potential's cell as it was.", "In our tests the cohesive energies of 22 transition metals missed by 0.4 eV per atom on average, and a compound carries its elements' errors in proportion.", "The states at the Fermi level are averaged over about 0.1 eV.", "A label such as Al1 counts that element's sites, in the structure's order.", "The formation energy is relative to fcc Sr (ferromagnetic in r²SCAN, unlike the real metal; the moments lower that metal by about 8 meV per Sr atom), hcp Ru and fcc Al.", "Our list of phases has no other structure of this formula, so none was compared."], "values": {"formation_energy_eV_per_atom": -0.449, "energy_above_hull_meV_per_atom": 86, "cohesive_energy_eV_per_atom": 4.19, "band_gap_eV": 0.0, "states_at_fermi_level_per_eV_per_atom": 0.47, "unenhanced_sommerfeld_coefficient_mJ_per_K2_per_mol_of_atoms": 1.1, "density_g_per_cm3": 4.08, "volume_Å3_per_atom": 20.12, "magnetic_order": "none", "dimensions_of_bonding": 3, "is_polar": false, "nearest_neighbours_Å": {"Ru–Al": 2.37, "Sr–Ru": 3.19}, "neighbours": {"Sr": "1 Ru at 3.19 Å and 12 Al at 3.27 to 3.54 Å", "Ru": "8 Al (2 at 2.37, 4 at 2.59 and 2 at 2.67 Å) and 1 Sr at 3.19 Å", "Al1": "2 Ru at 2.37 Å (180° apart), 8 Al (4 at 2.88 and 4 at 2.94 Å) and 2 Sr at 3.49 Å", "Al2": "2 Ru at 2.67 Å, 8 Al (2 at 2.75, 4 at 2.88 and 2 at 3.03 Å) and 2 Sr at 3.27 Å [distorted cuboctahedron]", "Al3": "2 Ru at 2.59 Å, 5 Al at 2.75 to 3.03 Å and 4 Sr (2 at 3.39 and 2 at 3.54 Å)"}, "lowest_mixture_of_other_formulas": [{"formula": "RuAl2", "space_group": "Fddd", "share_of_atoms": 0.5, "formation_energy_eV_per_atom": -0.769, "structure_is_from": "the Materials Project"}, {"formula": "SrAl2", "space_group": "Imma", "share_of_atoms": 0.5, "formation_energy_eV_per_atom": -0.3, "structure_is_from": "the Materials Project"}], "energy_above_that_mixture_meV_per_atom": 86}, "structure": {"cell": {"a": 7.872, "b": 4.143, "c": 7.405}, "sites": [["Sr", "2e", 0.25, 0, 0.3896], ["Ru", "2e", 0.25, 0, 0.821], ["Al", "2a", 0, 0, 0], ["Al", "2f", 0.25, 0.5, 0.0483], ["Al", "4j", 0.0726, 0.5, 0.7287]], "relaxed_in": "r²SCAN", "before_relaxation": {"source": "a calculated one from the Alexandria database", "space_group": "Pmma", "cell": {"a": 7.923, "b": 4.135, "c": 7.377}, "sites": [["Sr", "2e", 0.25, 0, 0.3868], ["Ru", "2e", 0.25, 0, 0.8187], ["Al", "2a", 0, 0, 0], ["Al", "2f", 0.25, 0.5, 0.0464], ["Al", "4j", 0.0705, 0.5, 0.7186]]}}, "notes_on_the_results": {"notes": ["No lower state came from starting with parallel or opposed spins."]}, "run_times": {"relaxation_and_ground_state": ["The learned potential PET-MAD, first guess at the structure, which DFT may not use (12 atoms): 11 s on 4 vCPUs (AMD EPYC).", "r²SCAN single point, 6 runs (12 atoms): from 9 s (144 k-points, light settings) to 20 s (360 k-points) on 4 vCPUs (AMD EPYC), summing to 94 s.", "r²SCAN single point, 4 runs (24 atoms, 72 k-points, spin-polarised, light settings): 9 to 12 s each on 16 vCPUs (AMD EPYC), summing to 43 s.", "r²SCAN relaxation, 2 runs (12 atoms): 11 s (168 k-points, 6 steps) and 12 s (360 k-points, 5 steps) on 16 vCPUs (AMD EPYC).", "r²SCAN single point with band energies (12 atoms, 192 k-points, bands at 184 k-points): 7 s on 16 vCPUs (AMD EPYC).", "Together these used 26 vCPU-minutes."]}}